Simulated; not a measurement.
{"formula": "Sc6CoSn2", "space_group": "P-62m", "property": "electric field gradients and quadrupole couplings", "method": {"name": "r²SCAN", "program": "dft", "known_error": "In our tests on 74 crystals, none a known magnet or with a U, 83 quadrupole couplings lay typically 10% from the measured ones, but small ones can be far off, and in four salts with nearly degenerate d orbitals Fe's Mössbauer splittings were mostly 1.6 to 3 times too large."}, "notes": ["The gradients are for atoms at rest. Vzz is the tensor's principal value of largest size. A coupling is the size of eQVzz/h, for the isotope's tabulated quadrupole moment Q (Stone, IAEA, INDC(NDS)-0833, 2021). A site's number counts its element's sites in the structure's order.", "Spin–orbit coupling is left out, which can move the gradients at and beside Sn. In our tests it moved some heavy elements' by next to nothing, and Bi's in Bi₂Se₃ by over half.", "The gradients are those of the magnetic state, whose order, uneven filling of the orbitals or slight distortion can give a site a gradient or an asymmetry that the structure's symmetry forbids. Where it makes a site's atoms differ, the largest is given. An NQR line leaves out the hyperfine field of that order, which would split it.", "The remaining notes are on the crystal's structure and ground state.", "r²SCAN puts the magnetic metals Cr, Fe and Co too low in energy beside many of their compounds, so one that has been made can seem unstable, most of all where that element is among its competing phases.", "r²SCAN can give a metal moments that are too large, or that the real one lacks, and can choose the wrong order."], "caution": "Some of these results are doubtful; see the notes after them.", "values": {"sites": {"Sc1": {"Vzz_1e21_V_per_m2": 1.44, "asymmetry": 0.39, "Vzz_axis": "at right angles to c", "isotope": "45Sc", "quadrupole_coupling_size_MHz": 7.65, "highest_NQR_line_MHz": 1.61}, "Sc2": {"Vzz_1e21_V_per_m2": 1.43, "asymmetry": 0.58, "Vzz_axis": "at right angles to c", "isotope": "45Sc", "quadrupole_coupling_size_MHz": 7.59, "highest_NQR_line_MHz": 1.57}, "Co": {"Vzz_1e21_V_per_m2": 6.8, "asymmetry": 0.0, "isotope": "59Co", "quadrupole_coupling_size_MHz": 69.0, "highest_NQR_line_MHz": 14.8}, "Sn": {"Vzz_1e21_V_per_m2": 17.0, "asymmetry": 0.0}}}, "structure": {"cell": {"a": 7.951, "c": 3.608}, "sites": [["Sc", "3f", 0.3901, 0, 0], ["Sc", "3g", 0.764, 0, 0.5], ["Co", "1a", 0, 0, 0], ["Sn", "2d", "1/3", "2/3", 0.5]], "relaxed_in": "r²SCAN", "starting_structure": "a calculated one from the Alexandria database"}, "ground_state": {"method": "r²SCAN", "program": "dft", "energy_above_hull_meV_per_atom": 27, "magnetic_order": "ferromagnetic"}, "notes_on_the_results": {"notes": ["At Co and Sn, a coarser mesh of k-points may change the gradient by up to a quarter, or by 0.04 × 10²¹ V/m² where it is small."]}, "run_times": {"this_property": ["r²SCAN single point with electric field gradients, 2 runs (9 atoms, spin-polarised): 78 s (1,152 k-points) and 1.7 min (2,783 k-points) on 16 vCPUs (AMD EPYC)."]}}